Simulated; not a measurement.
{"formula": "La12SnGe5", "space_group": "Immm", "property": "altermagnetism and spin splitting", "method": {"name": "r²SCAN", "program": "dft", "known_error": "Its classing of a given order agreed with a second analysis for all 137 antiferromagnets in our tests, so it is as sure as the calculated order and structure."}, "notes": ["The values leave out spin–orbit coupling.", "The remaining notes are on the crystal's structure and ground state.", "r²SCAN can give a metal moments that are too large, or that the real one lacks, and can choose the wrong order."], "caution": "The crystal's structure or ground state is in some doubt; see the notes after the results.", "structure": {"cell": {"a": 9.87, "b": 10.283, "c": 11.072}, "sites": [["La", "8l", 0, 0.1957, 0.2669], ["La", "8m", 0.2901, 0, 0.1793], ["La", "8n", 0.2327, 0.3159, 0], ["Sn", "2a", 0, 0, 0], ["Ge", "2c", 0.5, 0.5, 0], ["Ge", "4h", 0, 0.3746, 0.5], ["Ge", "4j", 0.5, 0, 0.3853]], "relaxed_in": "r²SCAN", "starting_structure": "a calculated one from the Alexandria database"}, "values": {"is_altermagnet": false, "largest_spin_moment_within_a_sphere_μB": 0.25}, "ground_state": {"method": "r²SCAN", "program": "dft", "energy_above_hull_meV_per_atom": 75, "magnetic_order": "antiferromagnetic", "kind_of_order_is_decided_in_this_method": false}, "notes_on_the_results": {"notes": ["In the calculated order, spins are parallel out to 4.02 Å, and opposed in half of the La1–La1 pairs at 5.07 Å and in all at 5.16 Å. An element's sites are numbered as they come in the structure. The real crystal's pattern can be another.", "It isn't an altermagnet, since a translation takes one spin's atoms to the other's, which makes the two spins' bands the same at every k-point. None of the orders that were searched is one.", "The remaining notes are on the crystal's structure and ground state.", "The magnetic order is undecided, since the lowest states are too close to rank with confidence.", "In its magnetic order, a distortion shifts atoms by up to 0.01 Å, which is averaged out in the structure that is given."]}}